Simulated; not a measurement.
{"conductor": "Al3Sc (L12)", "boundary": "Σ11 (113)[1-10] symmetric tilt boundary", "disorientation_deg": 50.5, "guest": "Cl in place of Sc", "series": ["The resistance that guests add to the Σ11 (113)[1-10] symmetric tilt boundary of Al3Sc (L12)", "The resistance that Cl adds to conductors' grain boundaries"], "method": "Landauer transmission at zero bias between two semi-infinite perfect crystals, from plane-wave PAW DFT in our DFT code, in r²SCAN, PBEsol and LAK (the meta-GGA of Lebeda, Aschebrock and Kümmel), all on one structure. The junction's potential comes from a slab of 156 atoms, with about 15 Å or more of each crystal, k-points that span 38 Å or more, a Gaussian smearing of 0.1 eV and no search for lower electronic states. Each crystal's potential comes from a bulk run of its own. The plane waves fade out smoothly around 360 eV in r²SCAN, 390 eV in PBEsol and 570 eV in LAK. The conductance per area, G, is averaged over the electrons' energies at 300 K, with the atoms at rest, and is summed over 563 inequivalent k-points in r²SCAN, which the program refined. With G₁ and G₂ the perfect crystals' ballistic conductances, the specific resistance is 1/G − (1/G₁ + 1/G₂)/2, a formula that takes the arriving electrons' directions to be randomised. 1 fΩ m² is 10⁻¹⁵ Ω m². Those sizes and methods are of the cell with 1.81 guests per nm². The clean boundary has the same cutoffs, in its own repeat.", "structure_found_by": "The clean boundary is flat, ordered and at 0 K. 1,468 trials on interatomic potentials, ranked by the learned potential PET-MAD, proposed its forms, at the crystal's own composition. r²SCAN relaxed the best in a periodic bicrystal, whose boundaries are about 14 Å apart, and this is the lowest that ended soundly, or the simplest that ties with it. It was then set between two perfect crystals at r²SCAN's lattice, which were held at the offset of that bicrystal's grains, and r²SCAN relaxed the 19 Å between them again, in a slab with about 7 Å or more of each. At 0.9 guests per nm², a learned potential proposed the guest's sites, r²SCAN relaxed 4 of them, and the lowest sound one was taken. Each denser cell starts from that site in a smaller repeat, with no new search, so it needn't be the lowest form at its coverage, and whether it would form wasn't calculated. Every cell was relaxed as a bicrystal with guests at one of its two boundaries, whose grains could part and slide, and then between perfect crystals as the clean one was. The guests are an ordered array, and not a random one. The dilute guest had no moment over 0.1 μB, so no cell has spin.", "tests": "On 15 ordered grain boundaries in 11 conductors, 25 Å of each crystal in the slab changed the resistance by at most 0.5%. Relaxing a region about 10 Å thicker around each of those boundaries changed its resistance by at most 2%. As a second code, SIESTA with TBtrans repeated 200 of our smaller ordered boundaries in PBEsol, on the same structures and by the same formula. Of those, 95 had a guest, and 183 were drawn at random. It gave no result on 2 more. Our DFT code's whole resistance differed from SIESTA's by a median 1.3%, and by at most 20%. In seven null tests, in which the guest was the host's own atom in a shaken supercell, the resistance came within 1.5% of the clean boundary's, and our margin for a real change is twice that. Without the refined run, what the guests add in the main method moved by a median 0.2% of the clean boundary's resistance, and by at most 3%, in 51 cells of 19 cases. A null test at copper's coherent twin was then 3.6% off, so without that run the margin is 7% at a boundary that reflects under a tenth.", "lab_check": "We found no usable measurement of what a known amount of an impurity adds to a boundary's resistance. On elemental metals' clean boundaries this method missed its lab check, as in earlier studies, since real polycrystals resisted up to several times as much.", "the_dilute_site": {"about": "In r²SCAN, PBEsol and RPBE, on r²SCAN's structures, scaled to each method's lattice, at a fixed length and at 0 K. A negative energy favours the boundary over the guest's lowest such site in the bulk. In 20 tests, twice the area moved such an energy by about 0.04 eV on average (3 to 6% of the mean size), and by 0.2 eV at most. The lab check above isn't of these energies.", "sort": "in place of Sc", "distance_from_the_boundary's_plane_A": 0.96, "segregation_energy_eV": {"r²SCAN": -1.71, "PBEsol": -1.45, "RPBE": -1.42}}, "by_coverage": [{"guests_per_nm2": 0.9, "guests'_spacing_along_their_rows_and_between_those_A": [10.0, 11.1], "doubts": ["Some of these results are doubtful; see the notes after them."], "results": {"r²SCAN": {"specific_resistance_fOhm_m2": 1.58, "conductance_per_fOhm_m2": 0.3007, "perfect_crystal's_ballistic_conductance_per_fOhm_m2": 0.572, "percent_of_channels_reflected": 47.4, "program's_estimate_of_the_k_sum's_error_in_the_conductance_percent": 0.7}, "PBEsol": {"specific_resistance_fOhm_m2": 1.57, "conductance_per_fOhm_m2": 0.3024, "perfect_crystal's_ballistic_conductance_per_fOhm_m2": 0.575, "percent_of_channels_reflected": 47.4, "program's_estimate_of_the_k_sum's_error_in_the_conductance_percent": 0.9}, "LAK": {"specific_resistance_fOhm_m2": 1.6, "conductance_per_fOhm_m2": 0.2979, "perfect_crystal's_ballistic_conductance_per_fOhm_m2": 0.571, "percent_of_channels_reflected": 47.8, "program's_estimate_of_the_k_sum's_error_in_the_conductance_percent": 0.8}}, "clean_boundary's_specific_resistance_fOhm_m2": {"r²SCAN": 1.74, "PBEsol": 1.71, "LAK": 1.78}, "added_resistance_fOhm_m2": {"r²SCAN": -0.16, "PBEsol": -0.15, "LAK": -0.17}, "added_as_percent_of_the_clean": {"r²SCAN": -9, "PBEsol": -9, "LAK": -10}, "agreement": "All 3 methods with a value have it lower the resistance, by 9% to 10%.", "in_r²SCAN": {"guest's_neighbours_within_1.25_times_its_shortest_bonds_A": {"Sc": [2.38], "Al": [2.87, 2.89, 2.92, 2.94, 2.96, 3.01, 3.06, 3.06, 3.17, 3.18]}, "widening_over_the_clean_boundary_A": -0.02, "grains'_slide_from_the_start_A": 0.0, "largest_change_in_a_distance_under_3.5_A_from_the_start_A": 0.01, "guest's_Bader_charge_e": -0.96}, "notes_on_the_results": {"doubts": ["In r²SCAN and PBEsol and LAK this cell or the clean one lacks the second, refined self-consistent run, so their difference is less sure."]}}, {"guests_per_nm2": 1.81, "guests'_spacing_along_their_rows_and_between_those_A": [5.8, 9.6], "doubts": ["Some of these results are doubtful; see the notes after them."], "results": {"r²SCAN": {"specific_resistance_fOhm_m2": 1.84, "conductance_per_fOhm_m2": 0.2789, "perfect_crystal's_ballistic_conductance_per_fOhm_m2": 0.573, "percent_of_channels_reflected": 51.3, "program's_estimate_of_the_k_sum's_error_in_the_conductance_percent": 0.6}, "PBEsol": {"specific_resistance_fOhm_m2": 1.8, "conductance_per_fOhm_m2": 0.2825, "perfect_crystal's_ballistic_conductance_per_fOhm_m2": 0.575, "percent_of_channels_reflected": 50.9, "program's_estimate_of_the_k_sum's_error_in_the_conductance_percent": 0.6}, "LAK": {"specific_resistance_fOhm_m2": 1.87, "conductance_per_fOhm_m2": 0.2757, "perfect_crystal's_ballistic_conductance_per_fOhm_m2": 0.571, "percent_of_channels_reflected": 51.7, "program's_estimate_of_the_k_sum's_error_in_the_conductance_percent": 0.7}}, "clean_boundary's_specific_resistance_fOhm_m2": {"r²SCAN": 1.74, "PBEsol": 1.71, "LAK": 1.78}, "added_resistance_fOhm_m2": {"r²SCAN": 0.1, "PBEsol": 0.09, "LAK": 0.1}, "added_as_percent_of_the_clean": {"r²SCAN": 6, "PBEsol": 5, "LAK": 6}, "agreement": "All 3 methods with a value have it raise the resistance, by 5% to 6%.", "in_r²SCAN": {"guest's_neighbours_within_1.25_times_its_shortest_bonds_A": {"Sc": [2.39], "Al": [2.72, 2.93, 2.93, 2.93, 2.93, 3.11, 3.11, 3.16]}, "widening_over_the_clean_boundary_A": -0.02, "grains'_slide_from_the_start_A": 0.06, "largest_change_in_a_distance_under_3.5_A_from_the_start_A": 0.28, "guest's_Bader_charge_e": -0.96}, "notes_on_the_results": {"doubts": ["In r²SCAN and PBEsol and LAK this cell or the clean one lacks the second, refined self-consistent run, so their difference is less sure."]}}], "the_boundary": {"about": "In r²SCAN, for the clean boundary in the periodic bicrystal. A bond joins unlike atoms within 3.61 Å. An atom is disturbed if its neighbours lie, as a root mean square, over a tenth of the shortest bond from their places in either grain.", "lattice_constants_A": [4.087, 4.087, 4.087], "energy_J_m2": 0.538, "excess_volume_A3_per_A2": 0.29, "repeat's_area_A2": 55.4, "the_boundary's_plane_is": "a mirror", "disturbed_atoms_per_nm2": 21.7, "net_bonds_missing_per_nm2": 7.2, "shortest_distances_A": {"bicrystal": {"Al–Al": 2.71, "Al–Sc": 2.82, "Sc–Sc": 2.94}, "bulk": {"Al–Al": 2.89, "Al–Sc": 2.89, "Sc–Sc": 4.09}}}, "structure_at_1.81_guests_per_nm2": {"guest's_place_among_the_atoms_between_counted_from_0": 27, "repeat_in_the_plane_A": [[5.7793, 0.0, 0.0], [2.8897, 9.584, 0.0]], "lower_crystal": {"fills_the_heights_below_A": 4.46, "vectors_A": [[5.7793, 0.0, 0.0], [2.8897, 9.584, 0.0], [2.8897, 2.6138, 1.2322]], "atoms_A": [["Sc", 7.224, 8.277, 6.309], ["Al", 5.78, 8.712, 8.773], ["Al", 8.669, 8.712, 8.773], ["Al", 7.224, 10.891, 7.541]]}, "atoms_between_A": [["Al", 2.889, 0.861, 5.076], ["Al", 5.78, 0.861, 5.076], ["Al", 7.224, 5.66, 5.087], ["Sc", 4.335, 5.652, 5.079], ["Al", 5.783, 3.476, 6.319], ["Al", 2.887, 3.476, 6.319], ["Al", 4.335, 8.266, 6.311], ["Sc", 7.224, 8.27, 6.323], ["Sc", 1.445, 1.293, 7.528], ["Al", 5.777, 6.088, 7.548], ["Al", 2.892, 6.088, 7.548], ["Al", 4.335, 1.299, 7.56], ["Al", 2.894, 8.711, 8.781], ["Al", 5.775, 8.711, 8.781], ["Sc", 4.335, 3.911, 8.793], ["Al", 1.445, 3.901, 8.814], ["Sc", 7.224, 6.559, 9.987], ["Al", 4.335, 6.507, 10.022], ["Al", 5.759, 1.72, 10.044], ["Al", 2.91, 1.72, 10.044], ["Sc", 4.335, 9.097, 11.219], ["Al", 5.782, 4.355, 11.272], ["Al", 2.887, 4.355, 11.272], ["Al", 7.224, 9.186, 11.353], ["Al", 1.446, 2.117, 12.446], ["Al", 2.884, 6.953, 12.466], ["Al", 5.786, 6.953, 12.466], ["Cl", 4.335, 2.368, 12.873], ["Al", 4.335, 4.915, 13.826], ["Sc", 1.445, 4.786, 13.846], ["Al", 2.959, 9.414, 13.854], ["Al", 5.71, 9.413, 13.854], ["Al", 1.445, 2.117, 15.159], ["Al", 5.757, 6.96, 15.199], ["Al", 2.912, 6.96, 15.199], ["Sc", 4.335, 2.085, 15.248], ["Al", 2.893, 4.304, 16.342], ["Al", 5.777, 4.304, 16.342], ["Al", 7.224, 9.057, 16.378], ["Sc", 4.335, 9.117, 16.452], ["Al", 4.335, 6.464, 17.618], ["Sc", 7.224, 6.453, 17.642], ["Al", 2.883, 1.669, 17.67], ["Al", 5.786, 1.669, 17.67], ["Sc", 4.335, 3.85, 18.841], ["Al", 1.445, 3.845, 18.863], ["Al", 2.887, 8.636, 18.887], ["Al", 5.783, 8.636, 18.887], ["Al", 5.779, 6.021, 20.105], ["Al", 2.891, 6.021, 20.105], ["Al", 4.335, 1.236, 20.116], ["Sc", 1.445, 1.234, 20.123], ["Al", 5.781, 3.416, 21.341], ["Al", 2.889, 3.416, 21.341], ["Al", 4.335, 8.204, 21.35], ["Sc", 7.224, 8.203, 21.348], ["Al", 2.89, 0.802, 22.584], ["Al", 5.779, 0.802, 22.584], ["Al", 7.224, 5.595, 22.574], ["Sc", 4.335, 5.591, 22.576]], "upper_crystal": {"fills_the_heights_above_A": 23.2, "vectors_A": [[-5.7793, 0.0, 0.0], [-2.8897, -9.584, 0.0], [-2.8897, -2.6138, 1.2322]], "atoms_A": [["Sc", 1.445, 1.243, 20.12], ["Al", 2.89, 0.807, 22.584], ["Al", 0.0, 0.807, 22.584], ["Al", 1.445, -1.371, 21.352]]}}, "run_times": ["r²SCAN relaxation between two leads, in our DFT code (108 atoms): 16 s on one H200.", "r²SCAN relaxation of a bicrystal and its third vector, in our DFT code, 4 runs (88 to 176 atoms): 26 to 148 s each on 32 vCPUs (AMD EPYC, AMD EPYC 9755, Intel Xeon).", "r²SCAN relaxation between two leads, in our DFT code, 2 runs (108 to 216 atoms): 109 to 255 s each on 32 vCPUs (Intel Xeon).", "r²SCAN transmission in our DFT code (312 atoms): 295 s on one H100.", "PBEsol transmission in our DFT code (312 atoms): 266 s on one H100.", "LAK transmission in our DFT code (312 atoms): 555 s on one H100.", "r²SCAN transmission in our DFT code, 2 runs (156 atoms): 1,307 to 1,434 s each on 32 vCPUs (AMD EPYC 9755, Intel Xeon).", "PBEsol transmission in our DFT code, 2 runs (156 atoms): 1,278 to 3,439 s each on 32 vCPUs (Intel Xeon).", "LAK transmission in our DFT code, 2 runs (156 atoms): 2,196 to 4,463 s each on 32 vCPUs (AMD EPYC 9755, Intel Xeon)."]}